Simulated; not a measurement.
{"formula": "Na3Cr2SbS6", "space_group": "C2/m", "property": "band gap", "method": {"name": "HSE06, without phonons or spin–orbit coupling, but for the values that name the coupling", "program": "dft", "known_error": "In our tests on 44 magnetic insulators of 3d metals, HSE06 missed the measured gap, mostly an edge of absorption, by 0.7 eV on average, and was usually too wide."}, "notes": ["The least direct gap is taken within one spin.", "HSE06's band edges were sought on its k-mesh, at points where the ground state's bands lie at or near their edges, and where its own levels pointed to a narrower gap. So a place that symmetry doesn't fix is usually taken from those bands, and is only rough.", "HSE06 can open a false gap in a magnetic chalcogenide, pnictide or intermetallic compound of V, Cr, Fe, Co or Ni that is really a metal, or make a real gap far too wide: in one of our tests three times the measured one.", "That is with the moments along c, and is only an estimate, since a magnet's band edges may be other states in the two methods.", "Coordinates of k are in the reciprocal axes of the conventional cell.", "The remaining notes are on the crystal's structure and ground state.", "r²SCAN can choose the wrong magnetic order, or give one to a crystal that really has none."], "caution": "The crystal's structure or ground state is in some doubt; see the notes after the results.", "structure": {"cell": {"a": 6.42, "b": 11.133, "c": 6.898, "beta": 108.35}, "sites": [["Na", "2a", 0, 0, 0], ["Na", "4g", 0, 0.34, 0], ["Cr", "4h", 0, 0.1673, 0.5], ["Sb", "2d", 0, 0.5, 0.5], ["S", "4i", 0.2087, 0, 0.7094], ["S", "8j", 0.2485, 0.1811, 0.2908]], "relaxed_in": "r²SCAN", "starting_structure": "a calculated one from the Alexandria database"}, "values": {"band_gap_eV": 1.3, "gap_type": "indirect", "valence_top_at": "zone-boundary point k = (0, 0, 0.5)", "conduction_bottom_at": "near k = (0.23, 1, 0.32)", "least_direct_gap_eV": 1.37, "least_direct_gap_at": "zone-boundary point k = (0, 0, 0.5)", "band_gap_with_spin_orbit_eV": 1.3}, "ground_state": {"method": "r²SCAN", "program": "dft", "energy_above_hull_meV_per_atom": 57, "band_gap_eV": 0.66, "band_gap_with_spin_orbit_eV": 0.65, "magnetic_order": "ferromagnetic", "kind_of_order_is_decided_in_this_method": false}, "notes_on_the_results": {"notes": ["Both edges belong to the majority spin.", "Spin–orbit coupling doesn't change the gap in r²SCAN on this structure, and so is taken not to change HSE06's.", "The remaining notes are on the crystal's structure and ground state.", "The magnetic order is undecided, since the lowest states are too close to rank with confidence.", "The gap depends on the order: in r²SCAN and on the same k-points, another state, with opposed spins and no net moment, has a gap that is 0.24 eV wider."]}, "run_times": {"this_property": ["HSE06 single point with band energies (12 atoms, 36 k-points, bands at 5 k-points, spin-polarised): 2.2 min on 16 vCPUs (Intel Xeon)."]}}